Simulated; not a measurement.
{"what": "The passage of one Cl₂ molecule from the gas through monolayer 1H-MoS₂ with a hole of one ring (three Mo and three S columns).", "series": ["Gases through monolayer 1H-MoS₂ with a hole of one ring (three Mo and three S columns) (the gas changes)", "Cl₂ through openings in monolayer 1H-MoS₂ (the opening changes)", "Cl₂ through sheets with a hole of one ring (three metal and three chalcogen columns) (the sheet changes)"], "method": "Plane-wave PAW DFT in VASP 6.6.1, with Gaussian smearing of 0.01 eV, and a correction of the energy for the cell's dipole. Structures, and every value that names no other method, are from r²SCAN+rVV10 on Γ alone, at its own lattice constant. Structures, paths and vibrations are on quicker settings (450 eV, coarser grids and softer datasets), and the values under energies are single points at 500 eV. At each minimum and top the next lower total moment was tried too. So was the next higher, if the free guest and the empty sheet have that much, if moments were opposed, or if the gap for turning a spin was under 1.2 eV. Where a low-lying state had two or more unpaired electrons on separate atoms, one start with those opposed was tried as well. The values of HSE06+D3(BJ), rev-vdW-DF2, RPBE+D3(0) are single points at those structures, from r²SCAN+rVV10's lowest spin state and any of another total within 0.4 eV, and not their own minima or saddles. D3 is added by the library dftd3, with no three-body term. Each value under energies includes the change that r²SCAN+rVV10 gave on a shifted 2×2 k-mesh. The periodic cell is neutral, with one guest, and the sheet free-standing, with no substrate or field. Spin is collinear, with no spin–orbit coupling. Energies are static, with no zero-point or thermal terms, except where they say so.", "search": "The learned potential PET-MAD-S 1.6 proposed the structures. It relaxed the gas from 36 random places and turns within the sheet, each at a fixed height and within 3.9 Å of the defect's middle, and from ten above it. From 0 of the lowest of those in which the gas and the sheet stayed whole, it pulled the gas out to both sides, which gave no whole way through. For its well, r²SCAN+rVV10 also relaxed the gas from just over that middle, in two turns. Minima were relaxed in r²SCAN+rVV10 with every atom free and the cell fixed. No way was tried on which the gas comes out in pieces or changes atoms with the sheet, and reactions weren't searched for, so a lower route or minimum may exist.", "lab_check": "This kind missed four of its five marks against measurements, in r²SCAN+rVV10, one of them only for want of two rates. The barriers out of bilayer silica's cage for Ar, Kr and Xe are 1% under, 11% over and 22% over those that we infer from release temperatures on Ru (Zhong et al., Adv. Funct. Mater. 29, 1806583), so their rise from Ar to Xe is 57% too steep. Ten wells on graphene are 19% deeper in all than values scaled from graphite's, and neon's twice as deep. Three wells' heights are within 4%. Of twelve measured limits on rates through perfect sheets, ten are met, and for two we have no rate. We found no measured barrier for a known vacancy, boundary or hole, so those are unchecked.", "known_errors": "The search can miss a lower path or minimum. Eight random cases were searched again, harder and from another seed: seven gave the same within 2 meV, and one a top 16% higher. In cells 1.8 times as large, three cases on graphene and h-BN had tops and wells within 7%. The other functionals are at the main one's lattice constant, so part of their spread is strain. In graphene and h-BN, RPBE gains about 0.8 eV for each Å by which the sheet's bonds lengthen in all, which can be most of a low barrier, and rev-vdW-DF2 a third of that. On the chalcogenides that turns the relaxations' noise into up to 0.01 eV, or all of helium's well. ", "definitions": "Energies count from the free, relaxed gas and the empty sheet, unless they say otherwise. The path runs from above the sheet to below it. A height is that of the gas's centre of mass over the sheet's middle plane, as that lies about the opening. A well is a minimum in which the gas is whole, and none of its atoms lies within 1.2 times their covalent radii's sum of one of the sheet's. A minimum that fails that test counts as bonded, but for a noble gas's. The energy that is simply called the well's is that of the lowest before the path's first hump, or where the faces are alike, of any deeper one after its last, whose mirror image would come first. One within the opening is any between the first and last humps, and can lie outside the sheet. The contacts are the shortest, and the tightest for the atoms' covalent radii, and needn't be whole shells. An element's widening is the mean move, away from the gas and within the sheet's plane, of its atom that is nearest to the gas and any up to 0.3 Å further. A tilt is the angle of the molecule's axis from the upward normal.", "doubts": ["Some of these results are doubtful; see the notes after them."], "empty_sheet": {"cell": "Mo24S48", "lattice_constant_A": 3.176, "faces_are_alike": true, "widest_straight_channel_radius_to_the_nuclei_A": 3.45, "cell_moment_muB": 0, "largest_opposed_moments_in_the_atoms'_spheres_muB": {"HSE06+D3(BJ)": [0.58, -0.56]}, "gap_between_the_cells_levels_at_Γ_eV": {"HSE06+D3(BJ)": 0.88}, "about": "This is the lowest form that was found from starts near the plain cut. One whose atoms have hopped to other sites could be lower.", "largest_move_as_the_opening_relaxed_A": 0.22}, "free_gas": {"bonds_A": ["Cl–Cl 1.980"], "moment_muB": 0}, "outcome": "There is no barrier to give, as the learned potential found no way on which the gas came through whole and left the sheet's atoms in their places. DFT didn't test that. The search met a minimum in which the gas has broken, 5.11 eV under the free gas in r²SCAN+rVV10, which includes any change in the sheet's own form. The barrier to that wasn't calculated.", "energies": {"bonded_minimum_over_the_free_gas_eV": {"r²SCAN+rVV10": -5.11, "HSE06+D3(BJ)": -5.31, "rev-vdW-DF2": -4.73, "RPBE+D3(0)": -4.44}}, "bonded_minimum": {"height_A": -0.01, "from_the_axis_A": 0.7, "tilt_degrees": 61, "own_bonds_A": ["Cl–Cl 3.054"], "closest_contacts_A": ["Cl to Mo 2.25", "Cl to Mo 2.25"], "bader_charge_e": -0.92, "largest_move_of_a_sheet_atom_A": 0.23, "cell_moment_muB": {"r²SCAN+rVV10": 2.0, "HSE06+D3(BJ)": 2.0, "rev-vdW-DF2": 2.0, "RPBE+D3(0)": 2.0}, "largest_opposed_moments_in_the_atoms'_spheres_muB": {"HSE06+D3(BJ)": [1.25, -0.24]}, "gap_between_the_cells_levels_at_Γ_eV": {"r²SCAN+rVV10": 0.26, "HSE06+D3(BJ)": 0.57}}, "structures": {"about": "Cartesian positions in Å, from r²SCAN+rVV10, of the guest and then of 24 of the sheet's atoms about its way.", "cell": [[14.29, 8.25, 0.0], [-14.29, 8.25, 0.0], [0.0, 0.0, 17.0]], "empty": ["Mo 4.66 -0.90 0.00", "Mo 3.16 1.83 0.00", "S 4.70 0.93 1.55", "S 4.70 0.93 -1.55", "S -3.15 3.60 -1.55", "S 0.00 3.46 1.52", "S 0.00 3.45 -1.51", "S 3.15 3.60 1.56", "S 3.15 3.61 -1.56", "Mo -3.10 -3.59 0.00", "S -1.55 -4.53 1.56", "S -1.55 -4.53 -1.56", "Mo 0.00 -3.66 0.00", "S 1.55 -4.53 1.55", "S 1.55 -4.53 -1.56", "Mo 3.10 -3.58 0.00", "S 2.99 -1.72 1.51", "S 3.00 -1.72 -1.52", "Mo -4.66 -0.90 0.00", "S -2.99 -1.72 1.51", "S -2.99 -1.72 -1.51", "S -4.70 0.93 1.55", "S -4.70 0.93 -1.55", "Mo -3.16 1.83 0.00"], "bonded_minimum": ["Cl 0.06 -1.51 -0.75", "Cl -1.27 0.81 0.74", "Mo 4.73 -0.94 -0.03", "Mo 3.18 1.83 0.00", "S 4.70 0.90 1.54", "S 4.71 0.93 -1.56", "S -3.13 3.62 -1.55", "S 0.05 3.66 1.58", "S 0.01 3.55 -1.46", "S 3.15 3.61 1.56", "S 3.13 3.62 -1.54", "Mo -3.19 -3.64 0.02", "S -1.53 -4.51 1.54", "S -1.55 -4.53 -1.54", "Mo 0.05 -3.64 -0.04", "S 1.57 -4.53 1.54", "S 1.57 -4.55 -1.58", "Mo 3.16 -3.62 -0.03", "S 3.07 -1.77 1.45", "S 3.19 -1.79 -1.59", "Mo -4.75 -0.94 -0.01", "S -3.17 -1.87 1.54", "S -3.21 -1.81 -1.53", "S -4.69 0.92 1.54", "S -4.67 0.93 -1.54", "Mo -3.13 1.86 0.03"]}, "notes_on_the_results": {"doubts": ["2 of the proposed minima didn't relax in DFT, and could be lower."]}, "run_times": ["r²SCAN+rVV10 relaxations of the perfect sheet's unit in VASP, at eight lattice constants (3 atoms): 1,317 s on 8 vCPUs (AMD EPYC).", "starting structures, relaxed by the learned potential PET-MAD-S 1.6, 2 runs (72 atoms): 32 to 167 s each on 4 vCPUs (AMD EPYC, Intel Xeon).", "r²SCAN+rVV10 relaxation in VASP, with any trials of other spin states, 8 runs (72 to 74 atoms): 2,685 to 23,316 s each on 32 vCPUs (AMD EPYC, Intel Xeon).", "r²SCAN+rVV10 relaxation in VASP, with any trials of other spin states (2 atoms): 203 s on 8 vCPUs (Intel Xeon).", "a search for resting places and paths, by the learned potential PET-MAD-S 1.6 (74 atoms): 361 s on 8 vCPUs (AMD EPYC).", "single points in VASP, with any trials of other spin states, by r²SCAN+rVV10, rev-vdW-DF2, RPBE+D3(0), 2 runs (72 to 74 atoms): 12,607 to 19,402 s each on 16 vCPUs (AMD EPYC, Intel Xeon).", "single points in VASP, with any trials of other spin states, by r²SCAN+rVV10, HSE06+D3(BJ), 2 runs (72 to 74 atoms): 17,677 to 23,808 s each on 32 vCPUs (AMD EPYC).", "the guest's vibrations by finite differences, in r²SCAN+rVV10, in VASP (2 atoms): 453 s on 8 vCPUs (AMD EPYC).", "single points in VASP, with any trials of other spin states, by r²SCAN+rVV10, rev-vdW-DF2, RPBE+D3(0) (2 atoms): 213 s on 8 vCPUs (Intel Xeon).", "single points in VASP, with any trials of other spin states, by r²SCAN+rVV10, HSE06+D3(BJ) (2 atoms): 144 s on 8 vCPUs (Intel Xeon).", "single points in VASP, with any trials of other spin states, by r²SCAN+rVV10 (2 atoms): 56 s on 8 vCPUs (AMD EPYC)."]}